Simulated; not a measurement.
{"series": "ZrO2 with 1 X on cation sites, 1 anion vacancy and 2 uncompensated anion vacancies, in a cell of 32 formula units, stress-free", "what_changes": "the element X", "about": "These values are gathered from the members' own records, and the series may have further members that aren't given here. A pair of members is compared in the methods that have both. The methods disagree on it if two put it in opposite orders, each by more than any stated margin, and it's otherwise too close to tell if one is within that margin. Signs are counted likewise. A percentage is null where the mean size is within the margin. Agreement between methods doesn't show that they're right.", "quantities": [{"quantity": "the monoclinic (P2₁/c) phase's energy over the polar phase's, in meV per formula unit", "methods_and_checks": ["DFT, from structures that the learned potential PET-MAD proposed. Each semilocal functional has its own relaxations, and any other method is a single point on those of r²SCAN+rVV10. The nearest checks against measurements follow, for r²SCAN+rVV10. The tetragonal phase's energy over the monoclinic's at 0 K, against the heats of that change in hot HfO2 and ZrO2: 28% too high on 2 values (mark 30%); the change is 98% off. This missed our marks. Whether the dopants with which one lab found a high remanent polarisation (Y, La, Sr, Ba, Nd, Sm and Er) favour polar over monoclinic HfO2, at 6.25%, more than those with a low one (Al, Ga, In, Mg, Co and Ni): 42 of 42 pairs go the right way. This met our marks. The order within either group wasn't tested. Which way HfO2's phases move with more Y, Sr, Ba, Mg or Ce, against experiment: 5 of 6 go the right way. This met our marks. The wrong one is Mg's."], "members": [{"member": "Mg", "r²SCAN+rVV10": -25.2, "r²SCAN": -41.4, "PBEsol": -41.4, "LDA": -28.7, "HSE06": -53.9}, {"member": "Ca", "note": "Its own record lists a doubt. The search for electronic states lowered the monoclinic phase by 0.28 eV a cell in r²SCAN+rVV10, 0.30 eV a cell in r²SCAN, 0.13 eV a cell in PBEsol, 0.03 eV a cell in LDA and 0.31 eV a cell in HSE06. The lower energy is used, but the atoms weren't relaxed again in that state.", "r²SCAN": -41.1, "PBEsol": -41.1, "LDA": -28.3, "HSE06": -49.3}, {"member": "Sr", "r²SCAN+rVV10": -14.9, "r²SCAN": -28.8, "PBEsol": -31.5, "LDA": -19.5, "HSE06": -38.6}]}, {"quantity": "the tetragonal (P4₂/nmc) phase's energy over the polar phase's, in meV per formula unit", "methods_and_checks": ["DFT, from structures that the learned potential PET-MAD proposed. Each semilocal functional has its own relaxations, and any other method is a single point on those of r²SCAN+rVV10. The nearest checks against measurements follow, for r²SCAN+rVV10. The tetragonal phase's energy over the monoclinic's at 0 K, against the heats of that change in hot HfO2 and ZrO2: 28% too high on 2 values (mark 30%); the change is 98% off. This missed our marks. Whether the dopants with which one lab found a high remanent polarisation (Y, La, Sr, Ba, Nd, Sm and Er) favour polar over monoclinic HfO2, at 6.25%, more than those with a low one (Al, Ga, In, Mg, Co and Ni): 42 of 42 pairs go the right way. This met our marks. The order within either group wasn't tested. Which way HfO2's phases move with more Y, Sr, Ba, Mg or Ce, against experiment: 5 of 6 go the right way. This met our marks. The wrong one is Mg's."], "members": [{"member": "Mg", "r²SCAN+rVV10": 10.0, "r²SCAN": 14.3, "PBEsol": 9.9, "LDA": -5.9, "HSE06": 15.5}, {"member": "Ca", "r²SCAN+rVV10": 7.1, "r²SCAN": 12.3, "PBEsol": 7.8, "LDA": -9.4, "HSE06": 13.4}, {"member": "Sr", "note": "Its own record lists a doubt. Of the Hf and Zr that could have eight bonds in the tetragonal cell, fewer keep them in r²SCAN (57%) and PBEsol (57%) than in r²SCAN+rVV10 (98%). So that cell has distorted there, and part of the difference between the functionals is one of structure.", "r²SCAN+rVV10": 10.7, "PBEsol": 4.5, "LDA": -4.1, "HSE06": 15.0}]}, {"quantity": "the polar phase's gap, in eV", "methods_and_checks": ["DFT, from structures that the learned potential PET-MAD proposed. Each semilocal functional has its own relaxations, and any other method is a single point on those of r²SCAN+rVV10. The gap counts a defect's level. The nearest checks against measurements follow. The HSE06 gap, against a film of Hf0.5Zr0.5O2: 6% too high on 1 value (mark 10%). This met our marks."], "members": [{"member": "Mg", "r²SCAN+rVV10": 1.56, "r²SCAN": 1.57, "PBEsol": 1.23, "LDA": 1.18, "HSE06": 2.22}, {"member": "Ca", "r²SCAN+rVV10": 1.49, "r²SCAN": 1.51, "PBEsol": 1.2, "LDA": 1.15, "HSE06": 2.08}, {"member": "Sr", "r²SCAN+rVV10": 1.53, "r²SCAN": 1.56, "PBEsol": 1.24, "LDA": 1.19, "HSE06": 2.11}], "agreement": {"margin": 0.03, "all methods": {"on_each_member's_sign": {"agree": 3, "disagree": 0}, "on_each_pair's_order": {"agree": 0, "disagree": 0, "too_close_to_tell": 3}}, "r²SCAN against r²SCAN+rVV10": {"on_each_member's_sign": {"agree": 3, "disagree": 0}, "on_each_pair's_order": {"agree": 2, "disagree": 0, "too_close_to_tell": 1}, "mean_difference": 0.02, "mean_absolute_difference_as_percent_of_the_mean_size": 1.3, "mean_absolute_difference_in_changes_between_members_as_percent_of_their_mean_size": 28.6}, "PBEsol against r²SCAN+rVV10": {"on_each_member's_sign": {"agree": 3, "disagree": 0}, "on_each_pair's_order": {"agree": 1, "disagree": 0, "too_close_to_tell": 2}, "mean_difference": -0.303, "mean_absolute_difference_as_percent_of_the_mean_size": 19.9, "mean_absolute_difference_in_changes_between_members_as_percent_of_their_mean_size": 57.1}, "LDA against r²SCAN+rVV10": {"on_each_member's_sign": {"agree": 3, "disagree": 0}, "on_each_pair's_order": {"agree": 1, "disagree": 0, "too_close_to_tell": 2}, "mean_difference": -0.353, "mean_absolute_difference_as_percent_of_the_mean_size": 23.1, "mean_absolute_difference_in_changes_between_members_as_percent_of_their_mean_size": 57.1}, "HSE06 against r²SCAN+rVV10": {"on_each_member's_sign": {"agree": 3, "disagree": 0}, "on_each_pair's_order": {"agree": 1, "disagree": 0, "too_close_to_tell": 2}, "mean_difference": 0.61, "mean_absolute_difference_as_percent_of_the_mean_size": 40.0, "mean_absolute_difference_in_changes_between_members_as_percent_of_their_mean_size": 114.3}}}, {"quantity": "the barrier to uniform reversal by the tetragonal structure, in meV per formula unit", "methods_and_checks": ["DFT, from structures that the learned potential PET-MAD proposed. Each semilocal functional has its own relaxations, and any other method is a single point on those of r²SCAN+rVV10. A barrier is its top over the starting state, so it leaves out the larger climb from any lower structure on the way. Barriers have no measured values. The nearest checks against measurements follow, for r²SCAN+rVV10. The steepest slope of a uniform reversal's energy against its polarisation, on the route where it's least, against the coercive fields along c of (111) HfO2 films with Ce, Y or Zr: 7.7 times as large on 5 values (mark 50%). This missed our marks. Films switch by nuclei and moving walls."], "members": [{"member": "Mg", "r²SCAN+rVV10": 42.5, "r²SCAN": 41.3, "PBEsol": 41.3, "LDA": 40.4, "HSE06": 40.3}, {"member": "Ca", "r²SCAN+rVV10": 34.5, "r²SCAN": 34.0, "PBEsol": 34.8, "LDA": 31.8, "HSE06": 33.1}, {"member": "Sr", "note": "Its own record lists a doubt. In LDA, the reversed state of the route by the tetragonal structure distorted past our own limits for counting it as that phase, or changed its variant.", "r²SCAN+rVV10": 39.9, "r²SCAN": 38.6, "PBEsol": 38.7, "HSE06": 37.1}], "agreement": {"margin": 2.0, "all methods": {"on_each_member's_sign": {"agree": 3, "disagree": 0}, "on_each_pair's_order": {"agree": 3, "disagree": 0}}, "r²SCAN against r²SCAN+rVV10": {"on_each_member's_sign": {"agree": 3, "disagree": 0}, "on_each_pair's_order": {"agree": 3, "disagree": 0}, "mean_difference": -1.0, "mean_absolute_difference_as_percent_of_the_mean_size": 2.6, "mean_absolute_difference_in_changes_between_members_as_percent_of_their_mean_size": 10.0}, "PBEsol against r²SCAN+rVV10": {"on_each_member's_sign": {"agree": 3, "disagree": 0}, "on_each_pair's_order": {"agree": 3, "disagree": 0}, "mean_difference": -0.7, "mean_absolute_difference_as_percent_of_the_mean_size": 2.3, "mean_absolute_difference_in_changes_between_members_as_percent_of_their_mean_size": 18.8}, "HSE06 against r²SCAN+rVV10": {"on_each_member's_sign": {"agree": 3, "disagree": 0}, "on_each_pair's_order": {"agree": 3, "disagree": 0}, "mean_difference": -2.13, "mean_absolute_difference_as_percent_of_the_mean_size": 5.5, "mean_absolute_difference_in_changes_between_members_as_percent_of_their_mean_size": 17.5}, "LDA against r²SCAN+rVV10": {"on_each_member's_sign": {"agree": 2, "disagree": 0}, "on_each_pair's_order": {"agree": 1, "disagree": 0}, "mean_difference": -2.4, "mean_absolute_difference_as_percent_of_the_mean_size": 6.2, "mean_absolute_difference_in_changes_between_members_as_percent_of_their_mean_size": 7.5}}}, {"quantity": "the barrier to uniform reversal across the cation planes, in meV per formula unit", "methods_and_checks": ["DFT, from structures that the learned potential PET-MAD proposed. Each semilocal functional has its own relaxations, and any other method is a single point on those of r²SCAN+rVV10. A barrier is its top over the starting state, so it leaves out the larger climb from any lower structure on the way. Barriers have no measured values. The nearest checks against measurements follow, for r²SCAN+rVV10. The steepest slope of a uniform reversal's energy against its polarisation, on the route where it's least, against the coercive fields along c of (111) HfO2 films with Ce, Y or Zr: 7.7 times as large on 5 values (mark 50%). This missed our marks. Films switch by nuclei and moving walls."], "members": [{"member": "Mg", "r²SCAN+rVV10": 118.8, "r²SCAN": 132.0, "PBEsol": 120.1, "LDA": 113.3, "HSE06": 152.2}, {"member": "Ca", "r²SCAN+rVV10": 124.2, "r²SCAN": 139.4, "PBEsol": 126.6, "LDA": 118.0, "HSE06": 161.5}, {"member": "Sr", "r²SCAN+rVV10": 122.6, "r²SCAN": 137.6, "PBEsol": 125.2, "LDA": 117.0, "HSE06": 159.4}], "agreement": {"margin": 2.0, "all methods": {"on_each_member's_sign": {"agree": 3, "disagree": 0}, "on_each_pair's_order": {"agree": 2, "disagree": 0, "too_close_to_tell": 1}}, "r²SCAN against r²SCAN+rVV10": {"on_each_member's_sign": {"agree": 3, "disagree": 0}, "on_each_pair's_order": {"agree": 2, "disagree": 0, "too_close_to_tell": 1}, "mean_difference": 14.5, "mean_absolute_difference_as_percent_of_the_mean_size": 11.9, "mean_absolute_difference_in_changes_between_members_as_percent_of_their_mean_size": 37.0}, "PBEsol against r²SCAN+rVV10": {"on_each_member's_sign": {"agree": 3, "disagree": 0}, "on_each_pair's_order": {"agree": 2, "disagree": 0, "too_close_to_tell": 1}, "mean_difference": 2.1, "mean_absolute_difference_as_percent_of_the_mean_size": 1.7, "mean_absolute_difference_in_changes_between_members_as_percent_of_their_mean_size": 24.1}, "LDA against r²SCAN+rVV10": {"on_each_member's_sign": {"agree": 3, "disagree": 0}, "on_each_pair's_order": {"agree": 2, "disagree": 0, "too_close_to_tell": 1}, "mean_difference": -5.77, "mean_absolute_difference_as_percent_of_the_mean_size": 4.7, "mean_absolute_difference_in_changes_between_members_as_percent_of_their_mean_size": 13.0}, "HSE06 against r²SCAN+rVV10": {"on_each_member's_sign": {"agree": 3, "disagree": 0}, "on_each_pair's_order": {"agree": 2, "disagree": 0, "too_close_to_tell": 1}, "mean_difference": 35.8, "mean_absolute_difference_as_percent_of_the_mean_size": 29.4, "mean_absolute_difference_in_changes_between_members_as_percent_of_their_mean_size": 72.2}}}, {"quantity": "the polarisation that reverses by the tetragonal structure, in μC/cm²", "methods_and_checks": ["DFT, from structures that the learned potential PET-MAD proposed. Each semilocal functional has its own relaxations, and any other method is a single point on those of r²SCAN+rVV10. The nearest checks against measurements follow, for r²SCAN+rVV10. The polarisation by the tetragonal route, against spontaneous ones inferred from Y-doped HfO2 films: 12% off on 3 values (mark 20%). This met our marks. That polarisation, against √3 times the remanent one of (111) HfO2 films with Ce, Y or Zr: 2.1 times as large on 5 values (mark 20%); the changes are 46% off; 2 of 2 go the right way. This missed our marks. A remanent value counts only the part of a film that is polar and switches."], "members": [{"member": "Mg", "r²SCAN+rVV10": 49.7, "r²SCAN": 47.7, "PBEsol": 50.6, "LDA": 52.2}, {"member": "Ca", "r²SCAN+rVV10": 47.0, "r²SCAN": 45.6, "PBEsol": 48.7, "LDA": 50.1}, {"member": "Sr", "note": "Its own record lists a doubt. In LDA, the reversed state of the route by the tetragonal structure distorted past our own limits for counting it as that phase, or changed its variant.", "r²SCAN+rVV10": 45.6, "r²SCAN": 43.8, "PBEsol": 46.9}], "agreement": {"margin": 0.3, "all methods": {"on_each_member's_sign": {"agree": 3, "disagree": 0}, "on_each_pair's_order": {"agree": 3, "disagree": 0}}, "r²SCAN against r²SCAN+rVV10": {"on_each_member's_sign": {"agree": 3, "disagree": 0}, "on_each_pair's_order": {"agree": 3, "disagree": 0}, "mean_difference": -1.73, "mean_absolute_difference_as_percent_of_the_mean_size": 3.7, "mean_absolute_difference_in_changes_between_members_as_percent_of_their_mean_size": 14.6}, "PBEsol against r²SCAN+rVV10": {"on_each_member's_sign": {"agree": 3, "disagree": 0}, "on_each_pair's_order": {"agree": 3, "disagree": 0}, "mean_difference": 1.3, "mean_absolute_difference_as_percent_of_the_mean_size": 2.7, "mean_absolute_difference_in_changes_between_members_as_percent_of_their_mean_size": 19.5}, "LDA against r²SCAN+rVV10": {"on_each_member's_sign": {"agree": 2, "disagree": 0}, "on_each_pair's_order": {"agree": 1, "disagree": 0}, "mean_difference": 2.8, "mean_absolute_difference_as_percent_of_the_mean_size": 5.8, "mean_absolute_difference_in_changes_between_members_as_percent_of_their_mean_size": 22.2}}}, {"quantity": "the polarisation that reverses across the cation planes, in μC/cm²", "methods_and_checks": ["DFT, from structures that the learned potential PET-MAD proposed. Each semilocal functional has its own relaxations, and any other method is a single point on those of r²SCAN+rVV10. The nearest checks against measurements follow, for r²SCAN+rVV10. The polarisation by the tetragonal route, against spontaneous ones inferred from Y-doped HfO2 films: 12% off on 3 values (mark 20%). This met our marks. That polarisation, against √3 times the remanent one of (111) HfO2 films with Ce, Y or Zr: 2.1 times as large on 5 values (mark 20%); the changes are 46% off; 2 of 2 go the right way. This missed our marks. A remanent value counts only the part of a film that is polar and switches."], "members": [{"member": "Mg", "r²SCAN+rVV10": 65.9, "r²SCAN": 67.3, "PBEsol": 65.7, "LDA": 65.9}, {"member": "Ca", "r²SCAN+rVV10": 65.3, "r²SCAN": 66.7, "PBEsol": 64.9, "LDA": 64.9}, {"member": "Sr", "r²SCAN+rVV10": 64.4, "r²SCAN": 66.0, "PBEsol": 64.3, "LDA": 64.2}], "agreement": {"margin": 0.3, "all methods": {"on_each_member's_sign": {"agree": 3, "disagree": 0}, "on_each_pair's_order": {"agree": 3, "disagree": 0}}, "r²SCAN against r²SCAN+rVV10": {"on_each_member's_sign": {"agree": 3, "disagree": 0}, "on_each_pair's_order": {"agree": 3, "disagree": 0}, "mean_difference": 1.47, "mean_absolute_difference_as_percent_of_the_mean_size": 2.2, "mean_absolute_difference_in_changes_between_members_as_percent_of_their_mean_size": 13.3}, "PBEsol against r²SCAN+rVV10": {"on_each_member's_sign": {"agree": 3, "disagree": 0}, "on_each_pair's_order": {"agree": 3, "disagree": 0}, "mean_difference": -0.233, "mean_absolute_difference_as_percent_of_the_mean_size": 0.4, "mean_absolute_difference_in_changes_between_members_as_percent_of_their_mean_size": 20.0}, "LDA against r²SCAN+rVV10": {"on_each_member's_sign": {"agree": 3, "disagree": 0}, "on_each_pair's_order": {"agree": 3, "disagree": 0}, "mean_difference": -0.2, "mean_absolute_difference_as_percent_of_the_mean_size": 0.3}}}]}